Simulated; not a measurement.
{"formula": "WMo", "space_group": "Cmmm", "property": "surface energy and work function", "of": {"face": "(0 1 0)", "termination": "WMo, with WMo at 2.24 Å beneath it as cut"}, "method": {"name": "r²SCAN on a slab", "program": "dft", "known_error": "In our r²SCAN tests, work functions were 0.2 eV too low on average and up to 0.7 (37 faces of 16 crystals), and five elements' mean surface energies within 21% of measurement; compounds' are untested."}, "notes": ["The surface stress is rough: in our test on one face of a metal, it went from 0.8 to 1.9 N/m with the mesh and the thickness.", "The cut breaks 28.3 W–Mo (3.16 Å), 14.2 Mo–Mo (2.74 Å) and 14.2 W–W (2.74 Å) bonds per nm², for the two new faces together.", "The slab is bare and stoichiometric. A learned potential (PET-OMat) chose its cut and starting positions, from which r²SCAN relaxed it. A reconstruction may have been missed, and no other thickness was tried.", "The values leave out spin–orbit coupling."], "values": {"surface_energy_J_per_m2": 3.27, "work_function_eV": 4.7, "tensile_surface_stress_averaged_over_directions_N_per_m": 3.8, "outer_atoms_move_out_from_slab_middle_A": {"W": -0.09, "Mo": -0.08}}, "structure": {"cell": {"a": 3.159, "b": 4.471, "c": 4.468}, "sites": [["W", "2a", 0, 0, 0], ["Mo", "2c", 0.5, 0, 0.5]], "relaxed_in": "r²SCAN", "starting_structure": "a calculated one from the Materials Project", "slab": {"atoms": 14, "thickness_A": 15.6, "surface_cell": {"a": 3.16, "b": 4.47, "gamma": 90.0}}}, "ground_state": {"method": "r²SCAN", "program": "dft", "energy_above_hull_meV_per_atom": 7, "magnetic_order": "none"}, "notes_on_the_results": {"notes": ["The remaining notes are on the crystal's structure and ground state.", "The crystal lies 7 meV per atom above another structure of this formula, one from OQMD in space group Pm-3m."]}, "run_times": {"this_property": ["The learned potential PET-OMat, first guess at the structure, which DFT may not use (2 atoms): 8 s on 4 vCPUs (Intel Xeon).", "The learned potential PET-OMat, screening and relaxations of candidate slabs, 3 runs (at most 112 atoms): from 18 s (1 face) to 67 s (12 faces) on 16 vCPUs (AMD EPYC), summing to 1.9 min.", "r²SCAN relaxation in a fixed cell, 2 runs (cell with vacuum, 4 steps): 25 s (6 atoms, 196 k-points) and 39 s (14 atoms, 108 k-points) on 4 vCPUs (Intel Xeon).", "r²SCAN relaxation in a fixed cell (12 atoms, 126 k-points, cell with vacuum, 5 steps): 27 s on 16 vCPUs (AMD EPYC).", "r²SCAN single point, 5 runs: from 11 s (6 atoms, 400 k-points, cell with vacuum) to 64 s (14 atoms, 234 k-points, cell with vacuum) on 4 vCPUs, summing to 2.1 min.", "r²SCAN single point (12 atoms, 260 k-points, cell with vacuum): 27 s on 16 vCPUs (AMD EPYC).", "Together these used 58 vCPU-minutes.", "These runs were for 3 cuts of its faces together."]}}